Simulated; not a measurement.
{"formula": "RbEuSb", "space_group": "P4/nmm", "property": "magnetic ground state among collinear orders", "method": {"name": "r²SCAN+rVV10", "program": "dft", "known_error": "On compounds whose moments are Eu's in our tests, it told rightly whether a magnet has a net moment or is an antiferromagnet in 40 of 65, gave a net moment to 25 of the 51 antiferromagnets, and gave moments to all 6 that have no magnetic order. Its competing phases and elements may have used any of our builds. Put on one zero, their energies agreed within 0.13 meV per atom in nine of ten, but about one magnetic run in fifty ended in another state."}, "notes": ["The moments are spins alone, and a site's is that within a sphere whose radius is about 0.4 of its atom's shortest bond.", "The values with spin–orbit coupling rest on a further run, with no atom moved and the spins started along c. All the others leave it out.", "r²SCAN can make the volume of a compound of divalent Eu 5% too small.", "r²SCAN puts europium's filled 4f states too high, so the real gap may be much wider than r²SCAN's.", "The ground state's two gaps alone don't show whether spin–orbit coupling has inverted the bands.", "With spin–orbit coupling a gap in r²SCAN+rVV10 is usually too narrow, unless the bands are inverted, so it needn't be nearer the real one than the gap without."], "caution": "Some of these results are doubtful; see the notes after them.", "values": {"magnetic_order": "ferromagnetic", "kind_of_order_is_decided_in_this_method": false, "net_moment_μB_per_formula_unit": 7.0, "magnetisation_T": 0.63, "site_moments_μB": {"Eu": 6.91, "Sb": -0.07}, "with_spin_orbit": {"sizes_of_spin_moments_μB": {"Eu": 6.88}, "net_spin_moment_μB_per_formula_unit": 6.98}, "without_it_on_the_same_k_points": {"sizes_of_spin_moments_μB": {"Eu": 6.91}, "net_spin_moment_μB_per_formula_unit": 7.0}, "list_of_orders": [{"order": "parallel spins", "energy_meV_per_magnetic_atom": 0}, {"order": "spins opposed in none of the Eu–Eu pairs at 3.87 Å, none at 5.47 Å and all at 8.59 Å", "energy_meV_per_magnetic_atom": 0.7}, {"order": "spins opposed in 1/4 of the Eu–Eu pairs at 3.87 Å, half at 5.47 Å and none at 8.59 Å", "energy_meV_per_magnetic_atom": 3.1}, {"order": "spins opposed in half of the Eu–Eu pairs at 3.87 Å, all at 5.47 Å and all at 8.59 Å", "energy_meV_per_magnetic_atom": 5.8}, {"order": "spins opposed in all of the Eu–Eu pairs at 3.87 Å, none at 5.47 Å and all at 8.59 Å", "energy_meV_per_magnetic_atom": 18.3}]}, "structure": {"origin_choice": 2, "cell": {"a": 5.469, "c": 8.594}, "sites": [["Rb", "2c", 0.25, 0.25, 0.3689], ["Eu", "2a", 0.75, 0.25, 0], ["Sb", "2c", 0.25, 0.25, 0.7952]], "relaxed_in": "r²SCAN+rVV10", "starting_structure": "a calculated one from the Alexandria database"}, "ground_state": {"method": "r²SCAN+rVV10", "program": "dft", "energy_above_hull_meV_per_atom": 20}, "notes_on_the_results": {"notes": ["By their coarse meshes of k-points, the list's energies can be several meV off.", "The magnetic order is undecided, since the lowest states are too close to rank with confidence. One of them has opposed spins and no net moment, and the values are for another.", "This is the lowest state found from nine collinear starts. The list's distances and energies, per Eu, are from rougher runs with fewer k-points, on the structure relaxed from parallel spins. With the full k-points, and relaxed only where that promised a gain, the best other state lies 0.8 meV per Eu higher. The gap depends on the order: in r²SCAN+rVV10 and on the same k-points, another state, with opposed spins and no net moment, has a gap that is 0.11 eV wider. The list leaves out further states, from +5.8 up."]}}